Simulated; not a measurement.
{"formula": "ThFe4P2", "space_group": "Pnnm", "property": "relaxed structure and formation energy", "method": {"name": "r²SCAN", "program": "our DFT code", "known_error": "On magnetic metals in our tests, it missed measured formation enthalpies by 0.08 eV per atom and volumes by 2% on average. Its competing phases and elements may have used any of our builds. Put on one zero, their energies agreed within 0.13 meV per atom in nine of ten, but about one magnetic run in fifty ended in another state."}, "notes": ["A learned potential took the relaxation's first steps, and DFT finished it. No distortion of lower symmetry was looked for, except any that an order of spins or orbitals brings, so the crystal may be unstable against one.", "The values with spin–orbit coupling rest on a further run, with no atom moved and the spins started along c. All the others leave it out. In our tests on ThN and ThTe, the coupling raised the formation energy by 0.01 eV per atom in our DFT code, but by 0.06 and 0.03 in VASP.", "The hull is built from a list of measured and predicted phases of these elements, in the same method. Most of those were relaxed by a learned potential and then loosely by DFT, which in a few left the potential's cell as it was.", "In our tests the cohesive energies of 22 transition metals missed by 0.4 eV per atom on average, and a compound carries its elements' errors in proportion.", "In our tests the cohesive energies of Th to Cm missed by up to 1 eV per atom.", "The states at the Fermi level are averaged over about 0.1 eV.", "A label such as Th1 counts that element's sites, in the structure's order.", "Our list of phases has no other structure of this formula, so none was compared.", "r²SCAN puts the magnetic metals Cr, Fe and Co too low in energy beside many of their compounds, so one that has been made can seem unstable, most of all where that element is among its competing phases. In our tests, the formation energies of CoSb, Co₂P, Zr₂Co, HfCo₂, FeGe, FeSi and Cr₃Si lay about 0.1 to 0.2 eV per atom above measured ones, but those of Pt's alloys with Cr or Fe (CrPt₃, FePt, FePt₃ and Fe₃Pt) lay about as far below.", "Thorium has no stable isotope, so this crystal is radioactive.", "A non-collinear magnetic order, of which none was calculated, may be lower.", "r²SCAN can give a metal moments that are too large, or that the real one lacks, and can choose the wrong order."], "caution": "Some of these results are doubtful; see the notes after them.", "values": {"formation_energy_eV_per_atom": -0.589, "energy_above_hull_meV_per_atom": 59, "cohesive_energy_eV_per_atom": 5.07, "band_gap_eV": 0.0, "states_at_fermi_level_per_eV_per_atom": 0.48, "unenhanced_sommerfeld_coefficient_mJ_per_K2_per_mol_of_atoms": 1.14, "density_g_per_cm3": 8.48, "volume_Å3_per_atom": 14.48, "magnetic_order": "antiferromagnetic", "kind_of_order_is_decided_in_this_method": true, "net_moment_μB_per_formula_unit": 0.0, "formation_energy_with_spin_orbit_eV_per_atom": -0.59, "band_gap_with_spin_orbit_eV": 0.0, "states_at_fermi_level_with_spin_orbit_per_eV_per_atom": 0.49, "dimensions_of_bonding": 3, "is_polar": false, "nearest_neighbours_Å": {"Fe–P": 2.26, "Fe–Fe": 2.42, "Th–P": 2.95}, "neighbours": {"Th1": "6 P (2 at 2.95 and 4 at 3.00 Å), 10 Fe (2 at 3.12, 4 at 3.22 and 4 at 3.34 Å) and 2 Th at 3.94 Å [ThP₆ octahedron, angles 82 to 98°]", "Th2": "7 P at 2.95 to 3.36 Å and 11 Fe at 2.95 to 3.39 Å [1 more P at 3.94 Å]", "Fe1": "9 Fe at 2.43 to 2.80 Å, 2 P at 2.58 Å and 1 Th at 3.22 Å [1 more P at 3.03 Å]", "Fe2": "4 P (1 at 2.26, 2 at 2.29 and 1 at 2.47 Å), 5 Fe (1 at 2.43, 2 at 2.83 and 2 at 2.94 Å) and 3 Th (2 at 2.95 and 1 at 3.07 Å) [FeP₄ tetrahedron, angles 102 to 119°]", "Fe3": "3 P (2 at 2.46 and 1 at 2.50 Å), 6 Fe at 2.51 to 2.67 Å and 3 Th (1 at 3.20 and 2 at 3.34 Å) [1 more Fe at 3.16 Å]", "Fe4": "3 P (1 at 2.27 and 2 at 2.43 Å), 7 Fe at 2.42 to 2.94 Å and 2 Th at 3.12 and 3.15 Å [1 more P at 3.25 Å]", "Fe5": "2 P at 2.39 and 2.40 Å, 8 Fe at 2.42 to 2.80 Å and 2 Th at 3.39 Å [1 more Fe at 3.17 Å]", "Fe6": "4 P (1 at 2.36, 2 at 2.39 and 1 at 2.54 Å), 3 Fe (1 at 2.51 and 2 at 2.83 Å) and 5 Th (1 at 3.21, 2 at 3.22 and 2 at 3.28 Å)", "P1": "6 Fe (1 at 2.26, 3 at 2.39 and 2 at 2.46 Å) and 3 Th (1 at 2.95 and 2 at 3.03 Å)", "P2": "5 Fe at 2.43 to 2.54 Å and 4 Th (2 at 2.99 and 2 at 3.00 Å)", "P3": "7 Fe at 2.27 to 2.58 Å and 3 Th (2 at 2.95 and 1 at 3.36 Å)"}, "lowest_mixture_of_other_formulas": [{"formula": "Fe3P", "space_group": "I-4", "share_of_atoms": 0.571, "formation_energy_eV_per_atom": -0.264, "structure_is_from": "the Materials Project"}, {"formula": "ThP", "space_group": "Fm-3m", "share_of_atoms": 0.286, "formation_energy_eV_per_atom": -1.741, "structure_is_from": "the Materials Project"}, {"formula": "Fe", "share_of_atoms": 0.143}], "energy_above_that_mixture_meV_per_atom": 59}, "structure": {"cell": {"a": 10.311, "b": 14.962, "c": 3.942}, "sites": [["Th", "2a", 0, 0, 0], ["Th", "4g", 0.1316, 0.2578, 0], ["Fe", "4g", 0.0577, 0.5711, 0], ["Fe", "4g", 0.1641, 0.7156, 0], ["Fe", "4g", 0.2459, 0.4563, 0], ["Fe", "4g", 0.2821, 0.0749, 0], ["Fe", "4g", 0.4109, 0.9398, 0], ["Fe", "4g", 0.4194, 0.3388, 0], ["P", "4g", 0.207, 0.864, 0], ["P", "4g", 0.3468, 0.6084, 0], ["P", "4g", 0.4377, 0.1818, 0]], "relaxed_in": "r²SCAN", "before_relaxation": {"source": "a calculated one from the Materials Project", "space_group": "Pnnm", "cell": {"a": 10.73, "b": 14.256, "c": 3.717}, "sites": [["Th", "2a", 0, 0, 0], ["Th", "4g", 0.1232, 0.2741, 0], ["Fe", "4g", 0.0777, 0.5549, 0], ["Fe", "4g", 0.1773, 0.7109, 0], ["Fe", "4g", 0.2613, 0.4633, 0], ["Fe", "4g", 0.2645, 0.079, 0], ["Fe", "4g", 0.4067, 0.9468, 0], ["Fe", "4g", 0.4308, 0.326, 0], ["P", "4g", 0.2041, 0.8681, 0], ["P", "4g", 0.3498, 0.6143, 0], ["P", "4g", 0.4299, 0.165, 0]]}}, "notes_on_the_results": {"notes": ["Through its 6 P, Th1 shares edges with 4 Th and 10 Fe, and corners with 8 Th (Th–P–Th 139 to 143°) and 12 Fe. Through its 7 P, Th2 shares faces with 2 Th and 4 Fe, edges with 1 Th and 7 Fe, and corners with 8 Th and 17 Fe. Through its 2 to 4 P, each Fe shares faces with 0 to 2 Th, edges with 1 to 4 Th and 0 to 5 Fe, and corners with 2 to 6 Th and 10 to 14 Fe (Fe–P–Fe 60 to 149°).", "The formation energy is relative to fcc Th, ferromagnetic bcc Fe and black P (measured enthalpies usually start from red P or else from white P, which lies higher).", "The relaxed crystal is itself among the listed phases, one from the Materials Project, and the Materials Project or the COD lists a sample in its space group.", "In its magnetic order, a distortion shifts atoms by up to 0.06 Å, which is averaged out in the structure that is given."]}, "run_times": {"relaxation_and_ground_state": ["The learned potential PET-OMat, first guess at the structure, which DFT may not use (42 atoms): 9 s on 4 vCPUs (Intel Xeon).", "Our DFT code, r²SCAN single point, 105 runs: from 12 s (42 atoms, 60 k-points, light settings) to 6.8 min (84 atoms, 84 k-points, spin-polarised) on 16 vCPUs, summing to 3.1 h.", "Our DFT code, r²SCAN relaxation, 12 runs (spin-polarised): from 36 s (42 atoms, 72 k-points, 2 steps) to 22 min (42 atoms, 72 k-points, 13 steps) on 16 vCPUs, summing to 79 min.", "Our DFT code, r²SCAN single point with band energies (84 atoms, 84 k-points, bands at 74 k-points, spin-polarised): 23 min on 16 vCPUs (Intel Xeon).", "Our DFT code, r²SCAN single point with density of states (84 atoms, 24 k-points, 192-point k-mesh for the density of states, spin-polarised): 11 min on 16 vCPUs (Intel Xeon).", "Our DFT code, r²SCAN+SOC single point with density of states (84 atoms, 24 k-points, 192-point k-mesh for the density of states): 43 min on 16 vCPUs (Intel Xeon).", "Together these used 92 vCPU-hours."]}}